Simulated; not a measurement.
{"formula": "TaRuSi", "space_group": "Ima2", "property": "Bader charges", "method": {"name": "r²SCAN, with Bader's analysis of the density", "program": "our DFT code", "known_error": "In our tests on over 100 crystals, our DFT code's and VASP's mean charges of an element differed by 0.01 e in the median, and by about 0.3 e at most, in perchlorates, where our DFT code's match a calculation with all the electrons."}, "notes": ["Sites are numbered by element in the order of the structure's list, and are given only where an element's atoms differ by 0.05 e or more.", "A Bader charge is not an oxidation state: in a salt it's usually smaller, and in an alloy it also counts how the atoms share the space.", "Our own script averages the atoms' charges, and gives any maximum of the density on a bond between two like atoms of a non-metal or metalloid to those atoms.", "Electrons between the atoms, as in an electride, count as an atom's unless the density has a maximum there.", "The values leave out spin–orbit coupling.", "The remaining notes are on the crystal's structure and ground state.", "A real form can lie above another if it is made at high pressure or temperature. DFT can also misrank two forms, as r²SCAN puts rutile above anatase, and hcp Co above bcc."], "caution": "The crystal's structure or ground state is in some doubt; see the notes after the results.", "values": {"mean_charges_e": {"Ta": 1.34, "Ru": -0.89, "Si": -0.44}, "charges_of_unlike_sites_e": {"Ta1": 1.33, "Ta2": 1.28, "Ta3": 1.4, "Si1": 0.1, "Si2": -0.71}, "mean_basin_volumes_Å3": {"Ta": 13.4, "Ru": 16.6, "Si": 13.5}}, "structure": {"cell": {"a": 7.257, "b": 11.135, "c": 6.468}, "sites": [["Ta", "4b", 0.25, 0.0009, 0], ["Ta", "4b", 0.25, 0.2192, 0.3613], ["Ta", "4b", 0.25, 0.6963, 0.8755], ["Ru", "4a", 0, 0, 0.3326], ["Ru", "8c", 0.0331, 0.6242, 0.2044], ["Si", "4b", 0.25, 0.0286, 0.5838], ["Si", "8c", 0.0034, 0.6669, 0.5798]], "relaxed_in": "r²SCAN", "starting_structure": "a calculated one from the Materials Project"}, "ground_state": {"method": "r²SCAN", "program": "our DFT code", "energy_above_hull_meV_per_atom": 28, "magnetic_order": "none"}, "notes_on_the_results": {"notes": ["The remaining notes are on the crystal's structure and ground state.", "The crystal lies 28 meV per atom above another structure of this formula, one built by analogy with a form of TaFeSi, in space group Pnma."]}, "run_times": {"this_property": ["Our DFT code, r²SCAN single point with Bader charges (18 atoms, 384 k-points): 28 s on 16 vCPUs (AMD EPYC)."]}}